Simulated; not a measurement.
{"formula": "V5Si3", "space_group": "I4/mcm", "property": "relaxed structure and ground state", "method": {"name": "RPBE", "program": "dft", "in_general": "The crystal is relaxed with density functional theory in a plane-wave PAW code, using RPBE, a GGA functional, with spin. DFT starts from a learned potential's guess (PET-MAD or PET-OMat) where that lies near the starting structure, and from the starting structure too where the guess goes far. A few collinear magnetic orders are tried wherever a moment survives, and the relaxation keeps the starting symmetry unless such an order lowers it. All this is at 0 K, for perfectly ordered crystals, without zero-point energy, spin–orbit coupling, a Hubbard U or long-range dispersion forces."}, "values": {"volume_Å3_per_atom": 13.3, "density_g_per_cm3": 5.29, "formation_energy_eV_per_atom": -0.569, "band_gap_eV": 0.0, "magnetic_order": "none"}, "structure": {"cell": {"a": 9.454, "c": 4.762}, "sites": [["V", "4b", 0, 0.5, 0.25], ["V", "16k", 0.0747, 0.2246, 0], ["Si", "4a", 0, 0, 0.25], ["Si", "8h", 0.1657, 0.6657, 0]], "relaxed_in": "RPBE", "starting_structure": "a measured one from the Crystallography Open Database", "before_relaxation": {"space_group": "I4/mcm", "cell": {"a": 9.429, "c": 4.756}, "sites": [["V", "4b", 0, 0.5, 0.25], ["V", "16k", 0.074, 0.223, 0], ["Si", "4a", 0, 0, 0.25], ["Si", "8h", 0.17, 0.67, 0]]}}, "measured": ["Measured at an unlisted temperature: a = 9.429 Å and c = 4.756 Å (Acta Chemica Scandinavica 9, 1107, 1955; COD 1539602). The relaxed volume is 0.7% larger. In the measured cell, the relaxed fractional coordinates put every atom within 0.06 Å of its measured place."], "notes_on_the_results": {"notes": ["Relaxed V₅Si₃: space group I4/mcm, 16 atoms in the primitive cell, 13.30 Å³ per atom, 5.29 g/cm³", "Neighbours: V1 has 10 V (2 at 2.38 and 8 at 2.95 Å) and 4 Si at 2.51 Å. V2 has 6 Si at 2.50 to 2.74 Å and 9 V at 2.68 to 3.17 Å. Si1 has 2 Si at 2.38 Å and 8 V at 2.54 Å. Si2 has 10 V at 2.50 to 2.74 Å.", "Formation energy: −0.569 eV per atom, from bcc V (space group Im-3m) and Si (space group Fd-3m).", "Magnetism: no moments. No lower state came from starting with parallel or opposed spins.", "Band gap (RPBE): none, so it is a metal. The density of states at the Fermi level, averaged over about 0.1 eV, is 0.65 per eV per atom."]}, "run_times": {"this_calculation": ["RPBE single point, 16 runs: from 5 s (16 atoms, 45 k-points, spin-polarised) to 33 s (16 atoms, 160 k-points, spin-polarised, light settings) on 4 vCPUs, summing to 4.4 min.", "RPBE relaxation (16 atoms, 180 k-points, 6 steps): 12 s on 4 vCPUs (AMD EPYC).", "RPBE single point with band energies (16 atoms, 256 k-points, bands at 129 k-points): 9 s on 16 vCPUs (AMD EPYC).", "Together these used 21 vCPU-minutes."]}}